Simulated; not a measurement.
{"title": "The resistivity that dilute Ta adds to CuAl2", "method": "Plane-wave PAW DFT in our DFT code, at 570 eV with a Fermi–Dirac smearing of 0.1 eV. In a small cell of 96 sites, r²SCAN relaxed each defect from one or more shaken starts with no symmetry, and the lowest end was searched for lower electronic and magnetic states in each functional but LAK, which is run without spin, and only where r²SCAN finds no moment. A moment that gains under 0.01 eV is dropped. That form, and up to two within 0.2 eV of it, were then relaxed with their symmetry held in a large cell of 192 sites at the crystal's own lattice, which chose between them. The resistivity is that of a lone defect in the infinite metal, to all orders in the large cell's self-consistent potential (on 3×3×3 k-points), and is averaged over its equivalent sites and orientations. One at.% is one defect for each 100 of the crystal's atoms. PBEsol, RPBE and LAK take the same structure, scaled to their own volume of the crystal. It's the cold, dilute limit, with no phonons, clusters or Kondo effect, and with no spin–orbit coupling unless that is named.", "our tests": "In our r²SCAN tests on about ten symmetric defects in six good metals, a denser mesh or a smearing of 0.04 eV changed the resistivity by at most 2%, and a cell of half the size by at most 4% (or 5% for one very weak scatterer). On 28 impurities' places, about twice as many fresh starts of the same kinds found nothing lower by more than about 0.01 eV, but other kinds of start often did. The functionals' spread is no bound on the error. Where H, B, C, N, O, F, P, S, Cl or Ar stands for a host atom, it was also searched from farther off that site. That found a lower form or pair at about one site in five, as their records say. Other guests had that search only in a few roomy hosts. About 600 of the searched sites also had a wider search in VASP, which led to a still lower form or pair at about 4% of them, so some of the rest probably have one too.", "lab check": "This method passed its lab check on elemental metals. The main method differed from the measured residual resistivities of 67 solutes and vacancies, in 12 elemental metals, by 30% on average, where our limit for passing is 35%. The 6 vacancies were off by a factor of 1.6 on average (5 too high), and the 12 solutes in cobalt by a factor of 1.6 on average (11 too low). The worst was a magnetic solute, too low by a factor of 4.9 in r²SCAN, but within a quarter in three other functionals. The main method differed from 6 less certain values, among them Ru's only two, by a factor of 2.3 on average. We found no measurement for Rh, Ir or a compound.", "host": {"formula": "CuAl2", "structure": "θ phase", "space group": "I4/mcm (140)", "a, b and c in r²SCAN, Å": [6.001, 6.001, 4.8]}, "defects": [{"defect": "Ta on the Cu site", "the added resistivity in the dilute limit, in µΩ·cm per at.%, as a mean over directions": {"r²SCAN": 19.2, "PBEsol": 18.2, "RPBE": 17.4, "LAK": 19.0}, "the methods' range, as % of their mean": 10, "that resistivity along each axis, in r²SCAN": {"a": 19.9, "c": 17.8}, "that resistivity from the small cell, in r²SCAN": {"relaxed": 19.0, "with the host's atoms left on their sites": 19.1, "relaxed, with spin–orbit coupling": 18.9}, "the relaxed defect, in r²SCAN": {"nearest atoms' distances from it, Å (and those of their sites in the perfect crystal)": ["2 Cu at 2.48 (2.40)", "8 Al at 2.67 (2.56)"], "largest move of a host atom, Å": 0.12, "swelling of the crystal at a fixed number of sites, Å³, from the stress": 15.7, "Bader charge, e": -1.37, "host atoms' median Bader charges, e": {"Cu": -2.13, "Al": 1.07}}, "search": {"starts": 1}, "doubts": ["Some of these results are doubtful; see the notes after them."], "notes_on_the_results": {"doubts": ["In r²SCAN it lies 0.9 eV above two separate defects, Ta on the Al site and Al on the Cu site, so it's probably only metastable against parting into those."]}}, {"defect": "Ta on the Al site", "the added resistivity in the dilute limit, in µΩ·cm per at.%, as a mean over directions": {"r²SCAN": 14.1, "PBEsol": 13.4, "RPBE": 12.6, "LAK": 13.9}, "the methods' range, as % of their mean": 11, "that resistivity along each axis, in r²SCAN": {"a": 14.9, "c": 12.6}, "that resistivity from the small cell, in r²SCAN": {"relaxed": 13.9, "with the host's atoms left on their sites": 13.1, "relaxed, with spin–orbit coupling": 13.9}, "the relaxed defect, in r²SCAN": {"nearest atoms' distances from it, Å (and those of their sites in the perfect crystal)": ["1 Al at 2.67 (2.47)", "4 Cu at 2.70 (2.64)", "2 Al at 2.89 (2.98)", "4 Al at 2.94 (2.97)", "2 Al at 3.08 (3.10)", "2 Al at 3.32 (3.40)"], "largest move of a host atom, Å": 0.2, "distance from the site's middle, Å": 0.23, "swelling of the crystal at a fixed number of sites, Å³, from the stress": 1.2, "Bader charge, e": 0.11, "host atoms' median Bader charges, e": {"Cu": -2.11, "Al": 1.06}}, "search": {"starts": 1}}], "where it sits": {"about": "Each place's energy over the lowest one's, in eV, with any host atom that it replaces returned to the crystal. Vibrations are left out, and this doesn't say how much dissolves. The energies depend on the host's chemical potentials, and are given at the two outer bounds, where one of its own point defects costs nothing. A compound that forms a second phase first can stop an eV or more short of either. A functional is left out if those defects lack it, or if in it they would form by themselves. A place that is lowest at both bounds is lowest at any composition, and otherwise these don't settle it.", "at the bound that is rich in Cu": {"on the Cu site": {"r²SCAN": 2.21, "PBEsol": 1.94, "RPBE": 1.72}, "on the Al site": {"r²SCAN": 0.0, "PBEsol": 0.0, "RPBE": 0.0}}, "at the bound that is rich in Al": {"on the Cu site": {"r²SCAN": 0.87, "PBEsol": 0.61, "RPBE": 0.58}, "on the Al site": {"r²SCAN": 0.0, "PBEsol": 0.0, "RPBE": 0.0}}, "halfway between those": {"on the Cu site": {"r²SCAN": 1.54, "PBEsol": 1.28, "RPBE": 1.15}, "on the Al site": {"r²SCAN": 0.0, "PBEsol": 0.0, "RPBE": 0.0}}}, "series": ["The resistivity of Ta in place of an atom in conductors for wiring", "The resistivity of foreign atoms on the Cu site of CuAl2", "The resistivity of foreign atoms on the Al site of CuAl2"], "structures, in r²SCAN": {"crystal": {"primitive vectors, Å": [[0.0, 0.0, -4.8004], [3.0007, -3.0007, -2.4002], [-3.0007, -3.0007, 2.4002]], "atoms, Å": ["Cu 0 0 -1.2001", "Cu 0 0 -3.6003", "Al 0.9557 -2.045 -2.4002", "Al -0.9557 -3.9564 -2.4002", "Al -0.9557 -2.045 0", "Al 0.9557 -3.9564 -4.8004"], "supercell, in primitive vectors": [[4, -2, 2], [2, -2, -2], [0, 2, -2]]}, "Ta on the Cu site": {"place in the crystal, Å": [0.0, 0.0, -1.2], "nearest atoms, from there": ["Ta 0 0 0", "Cu 0 0 -2.475", "Cu 0 0 2.475", "Al 1.002 -2.148 -1.237", "Al -1.002 -2.148 1.237", "Al 1.002 2.148 1.237", "Al 2.148 -1.002 1.237", "Al 2.148 1.002 -1.237", "Al -1.002 2.148 -1.237", "Al -2.148 1.002 1.237", "Al -2.148 -1.002 -1.237", "Al -0.967 -2.055 -3.64", "Al -2.055 0.967 -3.64", "Al -0.967 2.055 3.64", "Al -2.055 -0.967 3.64", "Al 2.055 0.967 3.64", "Al 0.967 -2.055 3.64", "Al 2.055 -0.967 -3.64", "Al 0.967 2.055 -3.64", "Al -0.991 -4.006 -1.225", "Al -4.006 0.991 -1.225", "Al 4.006 0.991 1.225", "Al 4.006 -0.991 -1.225", "Al 0.991 -4.006 1.225", "Al 0.991 4.006 -1.225", "Al -0.991 4.006 1.225", "Al -4.006 -0.991 1.225"]}, "Ta on the Al site": {"place in the crystal, Å": [0.956, -2.045, -2.4], "nearest atoms, from there": ["Ta -0.164 -0.164 0", "Cu -1.004 2.096 1.214", "Cu -1.004 2.096 -1.214", "Cu 2.096 -1.004 -1.214", "Cu 2.096 -1.004 1.214", "Al 1.032 1.032 2.349", "Al 1.032 1.032 -2.349", "Al -2.054 -2.054 0", "Al -1.885 0.015 2.382", "Al 0.015 -1.885 -2.382", "Al -1.885 0.015 -2.382", "Al 0.015 -1.885 2.382", "Al 2.934 1.036 0", "Al 1.036 2.934 0", "Al 1.06 -2.989 0", "Al -2.989 1.06 0", "Cu -0.961 2.067 -3.622", "Cu 2.067 -0.961 -3.622", "Cu -0.961 2.067 3.622", "Cu 2.067 -0.961 3.622", "Cu -0.973 -4.003 1.207", "Cu -0.973 -4.003 -1.207", "Cu -4.003 -0.973 1.207", "Cu -4.003 -0.973 -1.207", "Al 4.125 -1.932 0", "Al -1.932 4.125 0"]}}, "run_times": ["r²SCAN relaxation of the perfect crystal in our DFT code (6 atoms): 16 s on 8 vCPUs (AMD EPYC).", "r²SCAN relaxations from several starts, without symmetry, in our DFT code, 2 runs (96 atoms): 704 to 1,399 s each on 16 vCPUs (AMD EPYC 9755, Intel Xeon 6975P-C).", "r²SCAN search for lower electronic states in our DFT code, 2 runs (96 atoms): 649 to 1,270 s each on 16 vCPUs (Intel Xeon).", "PBEsol stresses of the perfect crystal, for its volume, in our DFT code (6 atoms): 25 s on 8 vCPUs (AMD EPYC).", "PBEsol search for lower electronic states in our DFT code, 2 runs (96 atoms): 296 to 348 s each on 16 vCPUs (AMD EPYC 9755, Intel Xeon 6975P-C).", "RPBE stresses of the perfect crystal, for its volume, in our DFT code (6 atoms): 25 s on 8 vCPUs (AMD EPYC).", "RPBE search for lower electronic states in our DFT code, 2 runs (96 atoms): 212 to 725 s each on 16 vCPUs (Intel Xeon).", "r²SCAN relaxation in our DFT code, 2 runs (192 atoms): 349 to 385 s each on 16 vCPUs (Intel Xeon, Intel Xeon 6975P-C).", "r²SCAN residual resistivity in our DFT code, 6 runs (96 to 192 atoms): 113 to 451 s each on 16 vCPUs (AMD EPYC, Intel Xeon, Intel Xeon 6975P-C).", "PBEsol residual resistivity in our DFT code, 2 runs (192 atoms): 160 to 467 s each on 16 vCPUs (AMD EPYC, Intel Xeon).", "RPBE residual resistivity in our DFT code, 2 runs (192 atoms): 354 to 459 s each on 16 vCPUs (AMD EPYC 9755, Intel Xeon 6975P-C).", "LAK stresses of the perfect crystal, for its volume, in our DFT code (6 atoms): 29 s on 8 vCPUs (AMD EPYC).", "LAK residual resistivity in our DFT code, 2 runs (192 atoms): 438 to 736 s each on 16 vCPUs (Intel Xeon, Intel Xeon 6975P-C).", "r²SCAN+SOC residual resistivity in our DFT code, in which at least one calculation stopped for want of memory, 2 runs: 496 to 550 s each on 16 vCPUs (AMD EPYC).", "r²SCAN+SOC residual resistivity in our DFT code, 2 runs (96 atoms): 42 s each on one H100.", "r²SCAN single point on the perfect supercell in our DFT code, 2 runs (96 to 192 atoms): 13 to 20 s each on 16 vCPUs (AMD EPYC).", "PBEsol single point on the perfect supercell in our DFT code (192 atoms): 22 s on 16 vCPUs (AMD EPYC).", "RPBE single point on the perfect supercell in our DFT code (192 atoms): 16 s on 16 vCPUs (AMD EPYC).", "r²SCAN stresses of the perfect crystal, for its volume, in our DFT code (6 atoms): 40 s on 8 vCPUs (AMD EPYC)."]}